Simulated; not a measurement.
{"subject": "Segregation of Ti in place of Si to the (110) twin boundary of NiSi (MnP type)", "series": ["Guests in place of Si at the (110) twin boundary of NiSi (MnP type), in which the guest changes", "Ti in place of Si at the grain boundaries of NiSi (MnP type), in which the boundary changes"], "method": "Plane-wave PAW r²SCAN, at a cutoff of 480 eV, with no spin–orbit coupling, zero-point energy or entropy. The periodic cell has 144 sites and one guest for every 0.68 nm² of the boundary, 8.3 Å from its images. Its size is fixed, and its second boundary, whose atoms are held, is 12.5 Å away. The learned potential PET-MAD proposed forms at the boundary from 42 starts. r²SCAN relaxed 5 of those forms, mostly the likeliest to be lowest. The perfect crystal, in a cell of 96 sites, was searched likewise. Throughout, the perfect crystal included, the guest replaces one Si atom. It may prefer another sort of site, which isn't compared here. A guest beside a vacancy wasn't tried, and a large one may lie lower there. Relaxations ran to 0.015 eV/Å, looser than the program's default, on 6 k-points with a Gaussian smearing of 0.25 eV. Each energy is a single point on 36 k-points, at a smearing of 0.15 eV, with a search for lower electronic states, extrapolated to no smearing. In those the program solves a few k-points and interpolates to the rest, which isn't its default, and the search's trials take a coarser mesh. The other cells' meshes are about as dense. The other methods are such single points on r²SCAN's lowest structures, scaled to their own volume of NiSi: PBEsol (360 eV, lengths × 0.9978) and RPBE (360 eV, lengths × 1.0162). Neighbours are an element's atoms up to 1.25 times as far as its nearest. A segregation energy is a form's energy less that of the guest's lowest form in the perfect crystal, so a negative one means that the boundary binds it. Whether the guest would dissolve or precipitate isn't tested.", "known_errors": "In our tests on 6 cases in conducting compounds, twice the area moved the lowest segregation energy by 0.03 eV on average (3% of the mean size, and at most 0.05 eV), and the change in the work of separation by 0.02 eV on average (2% of the mean size, and at most 0.03 eV). Harder searches on other potentials found a form over 0.05 eV lower, in the bulk or at the boundary, in 1 of 20 random cases, and on the faces in 1 of 20. The wider cells were of NiAl, RuAl and TiN, the searches were in those, ZrN and TaN, and neither had a silicide or an antisite.", "lab_check": "Too few measurements could be compared to pass or fail our segregation energies in conducting compounds. Against the only one, a loosely measured free energy in NiAl, r²SCAN bound the guest too strongly, by 438% of the measured size.", "clean_boundary": {"method": "r²SCAN", "crystal": "MnP type", "disorientation_deg": 66.63, "energy_J_m2": 0.647, "excess_volume_A": -0.05, "work_of_separation_J_m2": 3.24, "roomiest_hole_radius_A": 1.94, "roomiest_hole_radius_in_the_bulk_A": 1.93, "repeat_in_coincidence_cells": 1, "found_by": "A search of 999 trials on interatomic potentials, ranked by the learned PET-MAD, varied the grains' slide, the boundary's number of atoms and its repeat, at the crystal's composition. r²SCAN relaxed the lowest candidates, and this is the lowest of those that ended soundly, or the simplest that ties with it."}, "in_the_perfect_crystal": [{"form": "in place of Si", "r²SCAN": {"site_without_the_guest": {"neighbours": "6 Ni at a mean 2.34 Å and 4 Si at a mean 2.91 Å", "Voronoi_volume_A3": 12.3}, "guest_to_neighbours_A": {"Ni": [2.35, 2.35, 2.48, 2.48, 2.48, 2.56], "Si": [2.74, 2.74, 2.93, 2.96, 3.07, 3.07, 3.38, 3.39]}, "guest_Voronoi_volume_A3": 13.3, "largest_move_of_the_host_A": 0.23, "guest_Bader_charge_e": 1.45}}], "at_the_boundary": [{"form": "in place of Si, 0.4 Å from the plane (the tightest site)", "such_places_per_nm2": 5.88, "r²SCAN": {"site_without_the_guest": {"neighbours": "7 Ni at a mean 2.44 Å and 3 Si at a mean 2.59 Å", "Voronoi_volume_A3": 11.8}, "guest_to_neighbours_A": {"Ni": [2.42, 2.48, 2.5, 2.5, 2.58, 2.58, 2.76], "Si": [2.49, 2.62, 2.64]}, "guest_Voronoi_volume_A3": 12.9, "largest_move_of_the_host_A": 0.25, "guest_Bader_charge_e": 1.42, "segregation_energy_eV": -0.95}}, {"form": "in place of Si, 1.9 Å from the plane", "such_places_per_nm2": 5.88, "r²SCAN": {"site_without_the_guest": {"neighbours": "6 Ni at a mean 2.33 Å and 3 Si at a mean 2.80 Å", "Voronoi_volume_A3": 12.0}, "guest_off_that_site_A": 0.42, "guest_to_neighbours_A": {"Ni": [2.34, 2.34, 2.49, 2.52, 2.55, 2.56], "Si": [2.75, 2.76, 2.89, 2.91, 2.92, 2.97, 3.17, 3.38]}, "guest_Voronoi_volume_A3": 13.1, "largest_move_of_the_host_A": 0.32, "guest_Bader_charge_e": 1.44, "segregation_energy_eV": -0.29}}, {"form": "in place of Si, 3.3 Å from the plane", "such_places_per_nm2": 5.88, "r²SCAN": {"site_without_the_guest": {"neighbours": "6 Ni at a mean 2.34 Å and 4 Si at a mean 2.88 Å", "Voronoi_volume_A3": 12.2}, "guest_off_that_site_A": 0.4, "guest_to_neighbours_A": {"Ni": [2.37, 2.41, 2.45, 2.48, 2.53, 2.64], "Si": [2.67, 2.86, 2.86, 2.92, 2.93, 3.0, 3.27]}, "guest_Voronoi_volume_A3": 13.3, "largest_move_of_the_host_A": 0.34, "guest_Bader_charge_e": 1.45, "segregation_energy_eV": -0.26}}, {"form": "in place of Si, 2.2 Å from the plane (the roomiest site)", "such_places_per_nm2": 5.88, "r²SCAN": {"site_without_the_guest": {"neighbours": "6 Ni at a mean 2.36 Å and 4 Si at a mean 2.88 Å", "Voronoi_volume_A3": 12.5}, "guest_off_that_site_A": 0.38, "guest_to_neighbours_A": {"Ni": [2.35, 2.4, 2.49, 2.5, 2.51, 2.64], "Si": [2.78, 2.83, 2.84, 2.91, 2.94, 3.0, 3.42]}, "guest_Voronoi_volume_A3": 13.5, "largest_move_of_the_host_A": 0.23, "guest_Bader_charge_e": 1.44, "segregation_energy_eV": -0.05}}, {"form": "in place of Si, 1.0 Å from the plane", "such_places_per_nm2": 5.88, "r²SCAN": {"site_without_the_guest": {"neighbours": "5 Ni at a mean 2.30 Å and 3 Si at a mean 2.55 Å", "Voronoi_volume_A3": 12.1}, "guest_to_neighbours_A": {"Ni": [2.35, 2.38, 2.42, 2.43, 2.48], "Si": [2.51, 2.66, 2.68, 2.98, 3.12]}, "guest_Voronoi_volume_A3": 13.2, "largest_move_of_the_host_A": 0.29, "guest_Bader_charge_e": 1.39, "segregation_energy_eV": -0.01}}], "lowest_form": {"segregation_energy_eV": {"r²SCAN": -0.95, "PBEsol": -0.93, "RPBE": -0.91}, "agreement": "The methods agree on the sign. In r²SCAN, PBEsol and RPBE the boundary binds the guest. They span 0.04 eV, or 4% of the largest."}, "cohesion": {"method": "The cell is parted at a cut whose work is within 3% of the least that was found for the clean boundary, by 13 Å of vacuum, with a dipole correction, and relaxed. The change in the work of separation is the guest's energy on the faces less that in its lowest form at the boundary (Rice and Wang's measure), so a positive one strengthens it and a negative one embrittles it. This is ideal brittle parting, with no plasticity, and it matters only as far as the guest gathers there. r²SCAN relaxed 6 of the potential's forms on the faces.", "lab_check": "Too few measurements could be compared to pass or fail our changes to cohesion in conducting compounds. r²SCAN had the right sign for 0 of 2 guests that mechanical tests find to strengthen NiAl's boundaries, or for 2 of 2 with the guest left where the cut finds it. No other compound was checked.", "doubts": ["Some of these results are doubtful; see the notes after them."], "with_the_guest_in_its_lowest_form_on_or_just_under_either_face": {"form": "in place of Si, 0.4 Å beneath the outermost plane of a face that ends in Ni and Si, though open to the vacuum", "r²SCAN": {"site_without_the_guest": {"neighbours": "5 Ni at a mean 2.28 Å and 3 Si at a mean 2.56 Å"}, "guest_off_that_site_A": 1.14, "guest_to_neighbours_A": {"Ni": [2.41, 2.42, 2.83, 2.85], "Si": [2.64, 2.75, 2.76, 2.88, 3.08, 3.27]}, "largest_move_of_the_host_A": 1.69, "guest_Bader_charge_e": 1.41, "change_in_work_function_eV": -0.17}, "at_this_coverage": {"r²SCAN": {"J_m2": 0.07, "percent_of_the_clean_work": 2.1}}}, "with_the_guest_left_where_that_cut_finds_it": {"form": "in the outermost plane of a face that ends in Ni and Si, with one Si site left empty on the other face", "r²SCAN": {"site_without_the_guest": {"neighbours": "4 Ni at a mean 2.40 Å and 2 Si at a mean 2.50 Å"}, "guest_to_neighbours_A": {"Ni": [2.47, 2.48, 2.56, 2.74], "Si": [2.52, 2.57, 2.57]}, "largest_move_of_the_host_A": 0.62, "guest_Bader_charge_e": 1.36, "change_in_work_function_eV": -0.41, "segregation_energy_eV": -0.37}, "change_in_work_of_separation_eV_per_guest": {"r²SCAN": 0.58, "PBEsol": 0.5, "RPBE": 0.54}, "at_this_coverage": {"r²SCAN": {"J_m2": 0.14, "percent_of_the_clean_work": 4.2}}, "agreement": "The methods agree on the sign. In r²SCAN, PBEsol and RPBE it raises the work of this parting, which isn't the easiest. They span 0.08 eV, or 14% of the largest."}, "notes_on_the_results": {"doubts": ["So its faces are metastable, and the value of a guest that disturbs them is unsure by up to about 0.3 eV."]}}, "structure": {"about": "The lowest form at the boundary, relaxed in r²SCAN, in Å, from the guest outwards. The boundary is normal to z.", "cell": [[5.569, 6.108, 0.0], [-5.569, 6.108, 0.0], [0.0, 0.0, 25.082]], "atoms": "Ti 0.00 0.00 0.00; Ni -1.17 1.78 -1.16; Ni 2.35 0.74 0.35; Si -1.90 -0.83 1.36; Ni -0.47 -2.42 0.43; Ni 1.63 -1.63 -0.98; Ni -1.17 1.47 1.77; Ni -0.41 -0.49 -2.50; Si 1.06 0.79 2.26; Si 1.03 2.34 -0.65; Ni 1.63 -1.50 1.65; Si -1.60 -2.18 -1.55; Si -2.61 0.17 -1.90; Ni -0.46 -0.67 3.14; Ni -3.18 0.73 0.31; Si 2.84 0.18 -1.88; Si 0.21 1.72 -2.95; Ni -0.48 3.80 0.33; Si 0.15 -2.96 2.62; Si 1.01 -3.81 -0.62; Si 1.07 -1.93 -3.33; Si -2.59 2.95 0.78; Si 3.77 -0.75 1.33; Si 0.09 3.18 2.61; Si -2.60 -3.21 0.80; Ni 1.69 0.30 -3.88; Ni -3.84 -1.60 -0.95; Ni 2.40 2.51 -2.53; Si -1.72 1.06 4.03; Ni -4.00 -1.51 1.70; Ni 2.33 2.48 3.12; Si -1.77 3.96 -1.59; Si -1.73 -0.43 -4.35; Si -2.69 -1.40 3.65; Ni -1.14 -4.51 -1.00; Ni 1.65 0.34 4.50; Ni -1.11 -2.68 -3.84; Ni -3.26 2.46 -2.54; Si 2.90 -1.38 3.62; Si -4.46 0.76 2.27; Ni -1.06 -4.71 1.66; Ni -3.22 2.49 3.12; Ni -1.11 3.41 -3.79; Si 0.12 -4.39 -2.93; Ni -0.42 1.26 -5.20; Si -5.37 -0.10 -0.08; Si 1.09 4.21 -3.28; Ni -1.13 -2.79 4.55; Ni -3.90 0.31 -3.85; Si 0.13 -1.07 5.41; Si 3.86 1.09 3.99; Ni -1.14 3.31 4.56; Si 1.05 2.59 5.03; Si -2.62 2.00 -4.75; Si 3.86 -0.44 -4.32; Si 2.95 2.01 -4.75; Ni -3.92 0.34 4.53; Ni 2.36 -1.86 -5.25; Ni -0.45 1.18 5.97; Ni -0.44 5.61 -2.41; Si 1.05 -3.51 5.03; Si 1.09 -0.15 -6.14; Si 0.15 -2.57 -5.75; Ni -0.45 5.48 3.22; Ni -3.23 -1.86 -5.24; Ni 2.33 -1.81 5.88; Si 0.14 3.53 -5.72; Ni -1.11 -0.86 -6.63; Ni -3.23 -1.81 5.90; Si -2.65 0.46 6.44; Si 2.91 0.46 6.42; Ni -0.43 -4.84 -5.19; Ni 1.67 2.13 -6.66; Si 0.13 5.03 5.45; Si -1.70 1.40 -7.10; Ni -1.12 -0.94 7.35; Si -4.49 -0.14 -6.11; Si -1.72 2.91 6.83; Si -1.71 -3.21 6.82; Ni -0.45 -4.93 5.94; Ni 1.66 2.19 7.32; Ni 1.67 -3.98 -6.67; Ni 4.46 -0.86 -6.61; Si 1.07 -1.67 7.80; Si 3.86 1.40 -7.11; Si 0.16 0.76 8.25; Si -2.62 -2.28 -7.55; Ni 2.35 -0.02 -8.04; Si 2.95 -2.28 -7.54; Ni 1.66 -3.93 7.32; Ni -0.43 -3.01 -8.00; Ni -0.43 3.10 -7.99; Si 0.16 -0.78 -8.57; Ni 4.43 -0.94 7.36; Ni -3.22 -0.03 -8.03; Ni 2.34 0.04 8.69; Si 1.06 4.44 7.81; Si 1.10 1.70 -8.92; Ni -0.44 3.02 8.73; Ni -0.44 -3.09 8.73; Ni -3.23 0.04 8.69; Ni -1.11 0.95 -9.33; Si 0.15 -5.35 8.24; Ni 1.66 -2.19 -9.46; Si -1.69 -1.36 9.62; Si -2.64 2.27 9.26; Si 2.94 2.27 9.26; Si 1.10 -4.42 -8.92; Si 0.15 5.33 -8.56; Ni -1.13 0.86 10.16; Ni 1.66 3.92 -9.46; Ni 1.67 -2.11 10.03; Ni 4.46 0.95 -9.33; Si 3.88 -1.36 9.62; Si -1.68 -2.87 -9.96; Si -2.62 -0.48 -10.26; Si -1.67 3.24 -9.95; Si 2.95 -0.48 -10.26; Si 1.11 0.18 10.65; Ni 1.67 4.00 10.03; Ni -0.45 -1.12 -10.89; Ni 4.44 0.86 10.16; Si 0.17 2.57 10.96; Ni 2.39 1.78 -10.86; Si 0.24 1.06 -11.22; Ni -3.18 1.78 -10.86; Si 0.17 -3.54 10.96; Si -4.46 0.18 10.65; Ni -0.39 -1.28 11.55; Ni 2.33 1.93 11.58; Ni -0.45 4.99 -10.89; Si 1.04 -2.64 -11.78; Ni -3.24 1.93 11.58; Si 0.24 -5.05 -11.22; Ni 1.69 -0.42 -12.19; Si 1.04 3.47 -11.78; Si -2.54 -2.00 11.92; Si 3.03 -2.00 11.92; Ni -1.09 2.63 -12.20; Ni -0.39 4.83 11.55; Si -1.74 0.41 12.48; Ni -1.09 -3.47 -12.20; Ni -3.88 -0.42 -12.19; Si 3.83 0.41 12.48"}, "run_times": ["relaxations with the learned potential PET-MAD, which propose the guest's sites, 3 runs (96 to 144 atoms): 78 to 639 s each on 16 vCPUs (AMD EPYC).", "r²SCAN relaxation, 22 runs (96 to 144 atoms): 98 to 955 s each on 8 vCPUs (AMD EPYC, Intel Xeon).", "r²SCAN single point, with a search for lower electronic states, in the DFT code, 2 runs (96 atoms): 336 to 583 s each on 8 vCPUs (AMD EPYC).", "PBEsol stresses of the perfect crystal, for its lattice, in the DFT code (8 atoms): 54 s on 16 vCPUs (AMD EPYC).", "PBEsol single point, with a search for lower electronic states, in the DFT code, 2 runs (96 atoms): 165 to 352 s each on 8 vCPUs (AMD EPYC).", "RPBE stresses of the perfect crystal, for its lattice, in the DFT code (8 atoms): 49 s on 16 vCPUs (AMD EPYC).", "RPBE single point, with a search for lower electronic states, in the DFT code, 2 runs (96 atoms): 156 to 298 s each on 8 vCPUs (AMD EPYC).", "r²SCAN single point, with a search for lower electronic states, in the DFT code, 7 runs (144 atoms): 37 to 73 s each on one H200.", "PBEsol single point, with a search for lower electronic states, in the DFT code, 4 runs (144 atoms): 19 to 34 s each on one H200.", "PBEsol single point, with a search for lower electronic states, in the DFT code (144 atoms): 23 s on one H100.", "RPBE single point, with a search for lower electronic states, in the DFT code, 2 runs (144 atoms): 20 to 23 s each on one H100.", "r²SCAN single point, with a search for lower electronic states, in the DFT code (144 atoms): 649 s on 16 vCPUs (AMD EPYC).", "r²SCAN single point, with a search for lower electronic states, in the DFT code, 3 runs (144 atoms): 61 to 69 s each on one H100.", "RPBE single point, with a search for lower electronic states, in the DFT code, 3 runs (144 atoms): 23 to 32 s each on one H200."]}